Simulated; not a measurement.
{"formula": "CoRh2Zn", "space_group": "Fm-3m", "property": "relaxed structure and formation energy", "method": {"name": "r²SCAN", "program": "dft", "known_error": "On magnetic metals in our tests, it missed measured formation enthalpies by 0.08 eV per atom and volumes by 2% on average. Its competing phases and elements may have used any of our builds. Put on one zero, their energies agreed within 0.13 meV per atom in nine of ten, but about one magnetic run in fifty ended in another state."}, "notes": ["A learned potential took the relaxation's first steps, and DFT finished it. No distortion of lower symmetry was looked for, except any that an order of spins or orbitals brings, so the crystal may be unstable against one.", "The hull is built from a list of measured and predicted phases of these elements, in the same method. Most of those were relaxed by a learned potential and then loosely by DFT, which in a few left the potential's cell as it was.", "In our tests the cohesive energies of 22 transition metals missed by 0.4 eV per atom on average, and a compound carries its elements' errors in proportion.", "The states at the Fermi level are averaged over about 0.1 eV.", "The formation energy is relative to ferromagnetic fcc Co (lower in r²SCAN than its usual form), fcc Rh and hcp Zn.", "Our list of phases has no other structure of this formula, so none was compared.", "r²SCAN puts the magnetic metals Cr, Fe and Co too low in energy beside many of their compounds, so one that has been made can seem unstable, most of all where that element is among its competing phases. In our tests, the formation energies of CoSb, Co₂P, Zr₂Co, HfCo₂, FeGe, FeSi and Cr₃Si lay about 0.1 to 0.2 eV per atom above measured ones, but those of Pt's alloys with Cr or Fe (CrPt₃, FePt, FePt₃ and Fe₃Pt) lay about as far below.", "The calculation leaves out spin–orbit coupling, which is strong on Rh, and can change or remove the moments, and with them the order and any gap.", "r²SCAN can give a metal moments that are too large, or that the real one lacks, and can choose the wrong order."], "structure": {"cell": {"a": 5.952}, "sites": [["Co", "4a", 0, 0, 0], ["Rh", "8c", 0.25, 0.25, 0.25], ["Zn", "4b", 0.5, 0.5, 0.5]], "relaxed_in": "r²SCAN", "before_relaxation": {"source": "a calculated one from the Alexandria database", "space_group": "Fm-3m", "cell": {"a": 5.996}, "sites": [["Co", "4a", 0, 0, 0], ["Rh", "8c", 0.25, 0.25, 0.25], ["Zn", "4b", 0.5, 0.5, 0.5]]}}, "values": {"formation_energy_eV_per_atom": -0.214, "energy_above_hull_meV_per_atom": 17, "cohesive_energy_eV_per_atom": 4.48, "band_gap_eV": 0.0, "states_at_fermi_level_per_eV_per_atom": 0.8, "unenhanced_sommerfeld_coefficient_mJ_per_K2_per_mol_of_atoms": 1.88, "density_g_per_cm3": 10.4, "volume_Å3_per_atom": 13.18, "magnetic_order": "ferromagnetic", "kind_of_order_is_decided_in_this_method": true, "net_moment_μB_per_formula_unit": 3.85, "dimensions_of_bonding": 3, "is_polar": false, "nearest_neighbours_Å": {"Co–Rh": 2.58, "Rh–Zn": 2.58}, "neighbours": {"Co": "8 Rh at 2.58 Å and 6 Zn at 2.98 Å", "Rh": "4 Co at 2.58 Å, 4 Zn at 2.58 Å and 6 Rh at 2.98 Å", "Zn": "8 Rh at 2.58 Å and 6 Co at 2.98 Å"}, "lowest_mixture_of_other_formulas": [{"formula": "RhZn", "space_group": "Pm-3m", "share_of_atoms": 0.5, "formation_energy_eV_per_atom": -0.436, "structure_is_from": "the Materials Project"}, {"formula": "Co7Rh6", "space_group": "R-3m", "share_of_atoms": 0.464, "formation_energy_eV_per_atom": -0.029, "structure_is_from": "our own calculations"}, {"formula": "Rh", "share_of_atoms": 0.036}], "energy_above_that_mixture_meV_per_atom": 17}, "notes_on_the_results": {"notes": ["The relaxed crystal is itself among the listed phases, one built by analogy with a form of FeRh₂Zn."]}, "run_times": {"relaxation_and_ground_state": ["The learned potential PET-OMat, first guess at the structure, which DFT may not use (4 atoms): 9 s on 4 vCPUs (AMD EPYC).", "r²SCAN single point, 10 runs: from 5 s (4 atoms, 9×9×9 k-mesh, light settings) to 40 s (16 atoms, 216 k-points, spin-polarised, light settings) on 4 vCPUs (AMD EPYC), summing to 2.6 min.", "r²SCAN single point (16 atoms, 256 k-points, spin-polarised, light settings): 10 s on 16 vCPUs (AMD EPYC).", "r²SCAN relaxation (4 atoms, 9×9×9 k-mesh, spin-polarised, 4 steps): 10 s on 4 vCPUs (AMD EPYC).", "r²SCAN relaxation, 2 runs (spin-polarised): 9 s (4 atoms, 16×16×16 k-mesh, 4 steps) and 15 s (8 atoms, 810 k-points, 5 steps) on 16 vCPUs (AMD EPYC).", "r²SCAN single point with band energies (4 atoms, 16×16×16 k-mesh, bands at 145 k-points, spin-polarised): 19 s on 4 vCPUs (AMD EPYC).", "Together these used 22 vCPU-minutes."]}}